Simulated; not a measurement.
{"formula": "Ba2CaInTe5", "space_group": "Cmc2_1", "property": "plasma frequency and Fermi velocity", "method": {"name": "r²SCAN+rVV10", "program": "The DFT code and BoltzTraP2 26.3.1", "known_error": "In our tests on 28 metals, its plasma frequencies missed the measured ones by 13% in the median and were mostly too high, most of all in the magnets Fe and FeSn, at 1.7 and 2.6 times the measured."}, "notes": ["BoltzTraP2 interpolated the bands from 7785 irreducible k-points. The sums over the Fermi surface are at 300 K, without spin–orbit coupling. The plasma frequency is Drude's, unscreened. All electrons are taken to have one mean free path λ, which isn't calculated. Correlations that make electrons heavier are left out."], "structure": {"cell": {"a": 4.595, "b": 20.158, "c": 14.097}, "sites": [["Ba", "4a", 0, 0.1199, 0], ["Ba", "4a", 0, 0.1278, 0.3659], ["Ca", "4a", 0, 0.2098, 0.6698], ["In", "4a", 0, 0.4389, 0.2513], ["Te", "4a", 0, 0.0483, 0.634], ["Te", "4a", 0, 0.2978, 0.0196], ["Te", "4a", 0, 0.3072, 0.3268], ["Te", "4a", 0, 0.3628, 0.68], ["Te", "4a", 0, 0.4969, 0.9228]], "relaxed_in": "r²SCAN+rVV10", "starting_structure": "a calculated one from the Alexandria database"}, "values": {"plasma_frequency_eV": 1.28, "rms_fermi_velocity_1e5_m_per_s": 2.09, "resistivity_times_mean_free_path_1e-16_ohm_m2": 65.8, "lowest_plasma_frequency_eV": 1.08, "highest_plasma_frequency_eV": 1.55, "resistivity_times_mean_free_path_along_best_axis_1e-16_ohm_m2": 45.0, "resistivity_times_mean_free_path_along_worst_axis_1e-16_ohm_m2": 94.8}, "ground_state": {"method": "r²SCAN+rVV10", "program": "dft", "energy_above_hull_meV_per_atom": 84, "magnetic_order": "none"}, "notes_on_the_results": {"notes": ["The plasma frequency is 1.55 eV along a, 1.16 along b and 1.08 along c, with a root mean square of 1.28. On their own k-mesh, these sums have 0.52 states per eV and atom at the Fermi level.", "The resistivity times λ is 45.0 × 10⁻¹⁶ Ω m² along a, 77.8 along b and 94.8 along c, with a harmonic mean of 65.8."]}, "run_times": {"this_property": ["r²SCAN+rVV10 single point with band energies, 20 runs (18 atoms, 80 k-points): from 35 s (bands at 28 k-points) to 8.7 min (bands at 1,297 k-points) on 16 vCPUs, summing to 89 min.", "BoltzTraP2, band interpolation and Boltzmann transport, 6 runs (18 atoms, 10 bands): from 2 s (28 irreducible k-points) to 53 s (2,932 irreducible k-points) on 4 vCPUs, summing to 67 s.", "BoltzTraP2, band interpolation and Boltzmann transport (18 atoms, 10 bands, 7,785 irreducible k-points): 3.2 min on 32 vCPUs (AMD EPYC).", "Together these used 26 vCPU-hours."]}}